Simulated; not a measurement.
{"formula": "Sb2S3", "space_group": "C2/m", "property": "relaxed structure and formation energy", "method": {"name": "r²SCAN+rVV10", "program": "dft", "known_error": "On crystals of molecules or chains in our tests, it missed measured formation enthalpies by 0.07 eV per atom and volumes by 3% on average. Its competing phases and elements may have used one too. Put on one zero, their energies agreed within 0.13 meV per atom in nine of ten, but about one magnetic run in fifty ended in another state."}, "notes": ["DFT took every step of the relaxation. No distortion of lower symmetry was looked for, except any that an order of spins or orbitals brings, so the crystal may be unstable against one.", "The values with spin–orbit coupling rest on a further run, with no atom moved. All the others leave it out.", "The hull is built from a list of measured and predicted phases of these elements, in the same method. Most of those were relaxed by a learned potential and then loosely by DFT, which in a few left the potential's cell as it was.", "A label such as Sb1 counts that element's sites, in the structure's order.", "The formation energy is relative to rhombohedral Sb and orthorhombic S₈.", "The gap in r²SCAN+rVV10 is typically 20 to 30% too narrow, by our tests."], "caution": "Some of these results are doubtful; see the notes after them.", "values": {"formation_energy_eV_per_atom": -0.279, "energy_above_hull_meV_per_atom": 41, "cohesive_energy_eV_per_atom": 3.24, "band_gap_eV": 1.35, "gap_is_direct": false, "least_direct_gap_eV": 1.38, "density_g_per_cm3": 4.41, "volume_Å3_per_atom": 25.61, "magnetic_order": "none", "formation_energy_with_spin_orbit_eV_per_atom": -0.269, "band_gap_with_spin_orbit_eV": 1.31, "least_direct_gap_with_spin_orbit_eV": 1.34, "dimensions_of_bonding": 1, "is_polar": false, "nearest_neighbours_Å": {"Sb–S": 2.45}, "neighbours": {"Sb1": "5 S (1 at 2.50, 2 at 2.51 and 2 at 3.21 Å) [SbS₃ trigonal pyramid; 2 more S at 3.69 Å]", "Sb2": "5 S (1 at 2.45, 2 at 2.67 and 2 at 2.84 Å)", "S1": "3 Sb (1 at 2.50 and 2 at 2.67 Å)", "S2": "5 Sb (1 at 2.45, 2 at 2.84 and 2 at 3.21 Å)", "S3": "2 Sb at 2.51 Å (98° apart)"}, "shortest_distances_of_other_pairs_Å": {"Sb–Sb": 3.67}, "lowest_mixture_of_other_formulas": [{"formula": "Sb4S5", "space_group": "P2_1/m", "share_of_atoms": 0.6, "formation_energy_eV_per_atom": -0.246, "structure_is_by_analogy": true}, {"formula": "SbS2", "space_group": "C2/m", "share_of_atoms": 0.4, "formation_energy_eV_per_atom": -0.259, "structure_is_by_analogy": true}], "energy_above_that_mixture_meV_per_atom": -27, "lower_form_from_a_second_start": {"space_group": "C2/m", "cell": {"a": 14.249, "b": 3.798, "c": 9.978, "beta": 112.7}, "sites": [["Sb", "4i", -0.0345, 0, 0.2816], ["Sb", "4i", 0.278, 0, 0.6858], ["S", "4i", 0.0932, 0, 0.1676], ["S", "4i", 0.3559, 0, 0.5059], ["S", "4i", 0.3647, 0, 0.1271]]}}, "measured": ["Measured on Sb2S3 (orthorhombic stibnite, Pnma): band gap 1.7 eV (single crystal, optical absorption).", "Measured on Sb2S3 (Pnma): band gap 1.7 eV (0 K).", "Measured on Sb2S3 (Pnma): cohesive energy 3.12 eV per atom (heats of formation).", "Measured on Sb2S3 (orthorhombic, Pnma): density 4.64 g/cm³.", "Measured on Sb2S3 (black, Pnma): density 4.6 g/cm³ (298 K).", "Measured on Sb2S3 (Pnma): density 4610 kg/m³.", "Measured on Sb2S3 (Pnma): formation enthalpy -36 kcal/mol (298 K).", "Measured on Sb2S3 (amorphous): formation enthalpy -147 kJ/mol, or -0.305 eV/atom (298 K).", "Measured on Sb2S3 (Pnma): smallest direct gap 1.72 eV (single crystal, optical absorption).", "Measured on Sb2S3 (Pnma): smallest direct gap 1.72 eV (single crystal, direct, optical absorption).", "Measured on Sb2S3 (Pnma): volume 24.30 Å³/atom (diffraction).", "Measured on Sb2S3 (Pnma): volume 24.36 Å³/atom (diffraction).", "Measured on Sb2S3 (Pnma): volume 24.37 Å³/atom (diffraction)."], "structure": {"cell": {"a": 14.374, "b": 3.793, "c": 9.482, "beta": 97.82}, "sites": [["Sb", "4i", 0.0068, 0, 0.2928], ["Sb", "4i", 0.2461, 0, 0.6832], ["S", "4i", 0.1509, 0, 0.1715], ["S", "4i", 0.3533, 0, 0.5034], ["S", "4i", 0.4301, 0, 0.1468]], "relaxed_in": "r²SCAN+rVV10", "before_relaxation": {"source": "a guess, made by putting other elements into another crystal's structure, and relaxing or resizing it with learned potentials", "space_group": "C2/m", "cell": {"a": 14.796, "b": 3.757, "c": 10.052, "beta": 97.27}, "sites": [["Sb", "4i", 0.0079, 0, 0.299], ["Sb", "4i", 0.2477, 0, 0.6727], ["S", "4i", 0.1507, 0, 0.19], ["S", "4i", 0.3504, 0, 0.4998], ["S", "4i", 0.4364, 0, 0.158]]}}, "notes_on_the_results": {"notes": ["Through its 5 S, Sb1 shares edges with 5 Sb, and corners with 2 Sb (Sb–S–Sb 171°). Through its 5 S, Sb2 shares edges with 7 Sb, and corners with 2 Sb (Sb–S–Sb 171°).", "The strongest bonds, judged by their lengths, form chains, and the shortest contact between those is S–S at 3.62 Å.", "Started from a learned potential's guess instead, DFT relaxes the crystal into another form, with space group C2/m and 24.91 Å³ per atom, which is 13 meV per atom lower.", "Neighbours in that form: Sb1 has 5 S (1 at 2.49, 2 at 2.52 and 2 at 3.23 Å) [SbS₃ trigonal pyramid; 2 more S at 3.71 Å]. Sb2 has 5 S (1 at 2.45, 2 at 2.65 and 2 at 2.84 Å). S1 has 3 Sb (1 at 2.49 and 2 at 2.65 Å). S2 has 5 Sb (1 at 2.45, 2 at 2.84 and 2 at 3.23 Å). S3 has 2 Sb at 2.52 Å (98° apart). The shortest Sb–Sb distance is 3.61 Å.", "In that form the strongest bonds, judged by their lengths, form chains, and the shortest contact between those is S–S at 3.37 Å.", "The other values and the later notes are of the crystal, and not of that form.", "The crystal lies 41 meV per atom above another structure of this formula, one from the Materials Project in space group Pnma. That structure has a formation energy of −0.319 eV per atom and 24.6 Å³ per atom, and is listed with 20 atoms in its primitive cell. On its own mesh of k-points, that structure's gap is 1.5 eV in r²SCAN+rVV10.", "No moments survive from a start with parallel spins.", "The band gap is indirect, from a point near k = (0, 0.04, 0) to a point near k = (0.84, 0, −0.07). The least direct gap lies at a point near k = (0.79, 0, −0.11). Here k is in the reciprocal axes of the conventional cell."]}, "run_times": {"relaxation_and_ground_state": ["The learned potential PET-MAD, first guess at the structure, which DFT may not use (10 atoms): 11 s on 4 vCPUs (Intel Xeon).", "r²SCAN+rVV10 single point, 3 runs (10 atoms, 36 k-points): from 7 s to 13 s (spin-polarised) on 4 vCPUs (AMD EPYC), summing to 30 s.", "r²SCAN+rVV10 relaxation, 5 runs (10 atoms): from 6 s (40 k-points, 9 steps) to 9 s (36 k-points, 10 steps) on 16 vCPUs (AMD EPYC), summing to 37 s.", "r²SCAN+rVV10 relaxation (10 atoms, 24 k-points, 8 steps): 16 s on 4 vCPUs (AMD EPYC).", "r²SCAN+rVV10 single point with band energies, 2 runs (10 atoms, 40 k-points): 5 s (bands at 65 k-points) and 8 s (bands at 98 k-points) on 16 vCPUs (AMD EPYC).", "r²SCAN+rVV10 single point with band energies, 2 runs (10 atoms, 40 k-points): 8 s (bands at 10 k-points) and 11 s (bands at 45 k-points) on 4 vCPUs (AMD EPYC).", "r²SCAN+rVV10+SOC single point with band energies (10 atoms, 36 k-points, bands at 14 k-points): 8 s on 16 vCPUs (AMD EPYC).", "Together these used 21 vCPU-minutes."]}}